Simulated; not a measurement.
{"formula": "La2MgO4", "space_group": "I4/mmm", "property": "relaxed structure and formation energy", "method": {"name": "r²SCAN", "program": "our DFT code", "known_error": "On oxides and halides in our tests, it missed measured formation enthalpies by 0.07 eV per atom and volumes by 1% on average. Its competing phases and elements may have used any of our builds. Put on one zero, their energies agreed within 0.13 meV per atom in nine of ten, but about one magnetic run in fifty ended in another state."}, "notes": ["The hull is built from a list of measured and predicted phases of these elements, in the same method. Most of those were relaxed by a learned potential and then loosely by DFT, which in a few left the potential's cell as it was.", "A label such as O1 counts that element's sites, in the structure's order.", "The formation energy is relative to double hcp La, hcp Mg and O₂ molecules.", "The relaxed crystal is itself among the listed phases, one from the Materials Project.", "The gap in r²SCAN is typically 20 to 30% too narrow, by our tests."], "caution": "Some of these results are doubtful; see the notes after them.", "values": {"formation_energy_eV_per_atom": -3.438, "energy_above_hull_meV_per_atom": 42, "cohesive_energy_eV_per_atom": 6.43, "band_gap_eV": 2.87, "gap_is_direct": false, "least_direct_gap_eV": 2.99, "density_g_per_cm3": 6.4, "volume_Å3_per_atom": 13.56, "magnetic_order": "none", "dimensions_of_bonding": 3, "is_polar": false, "nearest_neighbours_Å": {"Mg–O": 1.95, "La–O": 2.33}, "neighbours": {"La": "9 O (1 at 2.33, 4 at 2.60 and 4 at 2.80 Å)", "Mg": "6 O (4 at 1.95 and 2 at 2.22 Å) [MgO₆ octahedron, uneven bonds]", "O1": "2 Mg at 1.95 Å (180° apart) and 4 La at 2.60 Å", "O2": "1 Mg at 2.22 Å and 5 La (1 at 2.33 and 4 at 2.80 Å)"}, "shortest_distances_of_other_pairs_Å": {"La–Mg": 3.24, "La–La": 3.43, "Mg–Mg": 3.89}, "lowest_mixture_of_other_formulas": [{"formula": "La2O3", "space_group": "P-3m1", "share_of_atoms": 0.714, "formation_energy_eV_per_atom": -3.683, "structure_is_from": "the Materials Project"}, {"formula": "MgO", "space_group": "Fm-3m", "share_of_atoms": 0.286, "formation_energy_eV_per_atom": -2.973, "structure_is_from": "the Materials Project"}], "energy_above_that_mixture_meV_per_atom": 42}, "structure": {"cell": {"a": 3.892, "c": 12.539}, "sites": [["La", "4e", 0, 0, 0.363], ["Mg", "2a", 0, 0, 0], ["O", "4c", 0, 0.5, 0], ["O", "4e", 0, 0, 0.1773]], "relaxed_in": "r²SCAN", "before_relaxation": {"source": "a calculated one from the Alexandria database", "space_group": "I4/mmm", "cell": {"a": 3.929, "c": 12.533}, "sites": [["La", "4e", 0, 0, 0.363], ["Mg", "2a", 0, 0, 0], ["O", "4c", 0, 0.5, 0], ["O", "4e", 0, 0, 0.1787]]}}, "repeats": [{"of": "relaxation and ground state", "report": ["VASP relaxed La₂MgO₄ again in r²SCAN, from our DFT code's structure but with its own starting spins, with VASP's own PAW files and energies of the elements. Our DFT code's values are in brackets.", "It has space group I4/mmm, with a = 3.890 Å (3.892 Å), c = 12.523 Å (12.539 Å), and no atom shifted by more than 0.002 Å within the cell.", "Formation energy: −3.457 eV per atom (−3.438).", "Volume: 13.54 Å³ per atom (13.56).", "Gap: 2.86 eV (2.87)."], "run_times": {"this_calculation": ["The learned potential PET-OMat, finite-difference Hessian to precondition DFT's relaxation (7 atoms): 8 s on 4 vCPUs (Intel Xeon)."]}}], "notes_on_the_results": {"notes": ["A learned potential took the relaxation's first steps, and DFT finished it. Its relaxation looked for no distortion of lower symmetry, except any that an order of spins or orbitals brings. A separate calculation of its harmonic phonons, in the same method, gave an imaginary mode. That may mean that the crystal would distort at 0 K. These values are for the structure as given.", "Through its 9 O, La shares faces with 5 La and 4 Mg, edges with 4 La, and corners with 8 La and 1 Mg. Through its 6 O, Mg shares faces with 8 La, and corners with 2 La and 4 Mg (Mg–O–Mg 180°).", "Another structure of this formula, one from the Materials Project in space group Cmce, lies 7 meV per atom below the crystal. That structure has a formation energy of −3.445 eV per atom and 13.7 Å³ per atom, and is listed with 14 atoms in its primitive cell. On its own mesh of k-points, that structure's gap is 3.6 eV in r²SCAN.", "No moments survive from a start with parallel spins.", "The band gap is indirect, from a point near k = (0.11, 0.06, 0) to the zone-boundary point k = (0, 0, 1). The least direct gap lies at the zone-boundary point k = (0, 0, 1). Here k is in the reciprocal axes of the conventional cell."]}, "run_times": {"relaxation_and_ground_state": ["The learned potential PET-MAD, first guess at the structure, which DFT may not use (7 atoms): 13 s on 4 vCPUs (AMD EPYC).", "Our DFT code, r²SCAN single point, 2 runs (7 atoms): 5 s (100 k-points, spin-polarised) and 6 s (400 k-points) on 4 vCPUs (AMD EPYC).", "Our DFT code, r²SCAN relaxation (7 atoms, 100 k-points, 8 steps): 7 s on 4 vCPUs (AMD EPYC).", "Our DFT code, r²SCAN single point with band energies, 2 runs (7 atoms, 100 k-points): 4 s (bands at 10 k-points) and 5 s (bands at 66 k-points) on 4 vCPUs.", "Together these used 2.7 vCPU-minutes."]}}